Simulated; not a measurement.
{"formula": "Sc2Cr4Si3C3", "space_group": "C2/c", "property": "relaxed structure and formation energy", "method": {"name": "r²SCAN", "program": "dft", "known_error": "On magnetic metals in our tests, it missed measured formation enthalpies by 0.08 eV per atom and volumes by 2% on average. Its competing phases and elements may have used any of our builds. Put on one zero, their energies agreed within 0.13 meV per atom in nine of ten, but about one magnetic run in fifty ended in another state."}, "notes": ["A learned potential took the relaxation's first steps, and DFT finished it. No distortion of lower symmetry was looked for, except any that an order of spins or orbitals brings, so the crystal may be unstable against one.", "The hull is built from a list of measured and predicted phases of these elements, in the same method. Most of those were relaxed by a learned potential and then loosely by DFT, which in a few left the potential's cell as it was.", "In our tests the cohesive energies of 22 transition metals missed by 0.4 eV per atom on average, and a compound carries its elements' errors in proportion.", "A label such as Cr1 counts that element's sites, in the structure's order.", "Our list of phases has no other structure of this formula, so none was compared.", "r²SCAN puts the magnetic metals Cr, Fe and Co too low in energy beside many of their compounds, so one that has been made can seem unstable, most of all where that element is among its competing phases. In our tests, the formation energies of CoSb, Co₂P, Zr₂Co, HfCo₂, FeGe, FeSi and Cr₃Si lay about 0.1 to 0.2 eV per atom above measured ones, but those of Pt's alloys with Cr or Fe (CrPt₃, FePt, FePt₃ and Fe₃Pt) lay about as far below.", "r²SCAN can give a metal moments that are too large, or that the real one lacks, and can choose the wrong order."], "caution": "Some of these results are doubtful; see the notes after them.", "structure": {"cell": {"a": 8.883, "b": 5.14, "c": 12.821, "beta": 103.63}, "sites": [["Sc", "8f", 0.0412, 0.0805, 0.8851], ["Cr", "8f", 0.1101, 0.4075, 0.0808], ["Cr", "8f", 0.2272, 0.4209, 0.4193], ["Si", "4e", 0, 0.4292, 0.25], ["Si", "8f", 0.2425, 0.1567, 0.2502], ["C", "4c", 0.25, 0.25, 0], ["C", "8f", 0.0869, 0.2603, 0.5001]], "relaxed_in": "r²SCAN", "before_relaxation": {"source": "a calculated one from the Open Quantum Materials Database", "space_group": "C2/c", "cell": {"a": 8.824, "b": 5.123, "c": 12.753, "beta": 103.77}, "sites": [["Sc", "8f", 0.0407, 0.0819, 0.8817], ["Cr", "8f", 0.1095, 0.4077, 0.0794], ["Cr", "8f", 0.2276, 0.4207, 0.4207], ["Si", "4e", 0, 0.4281, 0.25], ["Si", "8f", 0.2434, 0.157, 0.2496], ["C", "4c", 0.25, 0.25, 0], ["C", "8f", 0.0861, 0.2578, 0.5001]]}}, "values": {"formation_energy_eV_per_atom": -0.42, "energy_above_hull_meV_per_atom": 0, "cohesive_energy_eV_per_atom": 5.32, "band_gap_eV": 0.0, "states_at_fermi_level_per_eV_per_atom": 0.25, "unenhanced_sommerfeld_coefficient_mJ_per_K2_per_mol_of_atoms": 0.58, "density_g_per_cm3": 4.88, "volume_Å3_per_atom": 11.85, "magnetic_order": "antiferromagnetic", "kind_of_order_is_decided_in_this_method": true, "net_moment_μB_per_formula_unit": 0.0, "dimensions_of_bonding": 3, "is_polar": false, "nearest_neighbours_Å": {"Cr–C": 1.96, "Sc–C": 2.25, "Cr–Si": 2.56}, "neighbours": {"Sc": "3 C (1 at 2.25 and 2 at 2.26 Å), 8 Cr at 2.92 to 3.04 Å, 6 Si at 2.96 to 3.18 Å and 2 Sc at 3.30 and 3.37 Å", "Cr1 and Cr2": "3 C at 1.96 to 1.98 Å, 3 Si at 2.56 to 2.59 Å, 5 Cr at 2.67 to 3.01 Å and 4 Sc at 2.92 to 3.04 Å", "Si1 and Si2": "4 Si at 2.57 Å, 4 Cr at 2.56 to 2.59 Å and 4 Sc at 2.96 to 3.18 Å", "C1 and C2": "4 Cr at 1.96 to 1.98 Å and 2 Sc at 2.25 to 2.26 Å [CCr₄Sc₂ octahedron, angles 85 to 99°]"}, "lowest_mixture_of_other_formulas": [{"formula": "Sc2Cr2C3", "space_group": "C2/m", "share_of_atoms": 0.419, "formation_energy_eV_per_atom": -0.442, "structure_is_by_analogy": true}, {"formula": "Cr5Si3", "space_group": "P6_3/mcm", "share_of_atoms": 0.229, "formation_energy_eV_per_atom": -0.216, "structure_is_by_analogy": true}, {"formula": "Sc2Cr3Si4", "space_group": "P4_12_12", "share_of_atoms": 0.211, "formation_energy_eV_per_atom": -0.529, "structure_is_from": "OQMD"}, {"formula": "SiC", "space_group": "P6_3mc", "share_of_atoms": 0.141, "formation_energy_eV_per_atom": -0.3, "structure_is_from": "the Materials Project"}], "energy_above_that_mixture_meV_per_atom": -32}, "notes_on_the_results": {"notes": ["The states at the Fermi level are averaged over about 0.1 eV. Its bands overlap so little that this average may be what gives it most of them, so they and the Sommerfeld coefficient are only rough.", "Through its 3 C, Sc shares edges with 1 Sc and 2 Cr, and corners with 1 Sc (Sc–C–Sc 180°) and 8 Cr. Through its 3 C, each Cr shares edges with 1 Sc and 2 Cr, and corners with 4 Sc and 5 Cr (Cr–C–Cr 94 to 180°). That count leaves out Si.", "The formation energy is relative to hcp Sc (ferromagnetic in r²SCAN, unlike the real metal; the moments lower that metal by about 40 meV per Sc atom), antiferromagnetic bcc Cr, diamond Si and graphite.", "The Cr₅Si₃ in the mixture lies 29 meV per atom below a measured form, which is in space group I4/mcm (COD 1527284).", "It has no gap, as the valence and conduction bands overlap, by at least 0.13 eV."]}, "run_times": {"relaxation_and_ground_state": ["The learned potential PET-OMat, first guess at the structure, which DFT may not use (24 atoms): 8 s on 4 vCPUs (AMD EPYC).", "r²SCAN single point, 2 runs (24 atoms, 36 k-points, spin-polarised): 38 to 53 s each on 4 vCPUs (AMD EPYC).", "r²SCAN single point, 61 runs: from 13 s (24 atoms, 192 k-points, light settings) to 2.2 min (24 atoms, 192 k-points, spin-polarised, light settings) on 16 vCPUs, summing to 70 min.", "r²SCAN relaxation, 7 runs (spin-polarised): from 34 s to 73 s (both of those: 24 atoms, 144 k-points, 6 steps) on 16 vCPUs (AMD EPYC), summing to 6.3 min.", "r²SCAN single point (24 atoms, 192 k-points, spin-polarised, light settings): 3.3 min on 16 vCPUs (AMD EPYC).", "r²SCAN single point with band energies, 3 runs (24 atoms, 300 k-points, spin-polarised): from 80 s (bands at 30 k-points) to 2.2 min (bands at 201 k-points) on 16 vCPUs (AMD EPYC), summing to 5.0 min.", "Together these used 23 vCPU-hours."]}}